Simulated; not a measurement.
{"formula": "Sr7CaTi8O24", "space_group": "Pm-3m", "property": "relaxed structure and formation energy", "method": {"name": "r²SCAN", "program": "dft", "known_error": "On oxides and halides in our tests, it missed measured formation enthalpies by 0.07 eV per atom and volumes by 1% on average. Its competing phases and elements may have used any of our builds. Put on one zero, their energies agreed within 0.13 meV per atom in nine of ten, but about one magnetic run in fifty ended in another state."}, "notes": ["A learned potential took the relaxation's first steps, and DFT finished it. No distortion of lower symmetry was looked for, except any that an order of spins or orbitals brings, so the crystal may be unstable against one.", "The hull is built from a list of measured and predicted phases of these elements, in the same method. Most of those were relaxed by a learned potential and then loosely by DFT, which in a few left the potential's cell as it was.", "In our tests the cohesive energies of 22 transition metals missed by 0.4 eV per atom on average, and a compound carries its elements' errors in proportion.", "A label such as Sr1 counts that element's sites, in the structure's order.", "The formation energy is relative to fcc Sr (ferromagnetic in r²SCAN, unlike the real metal; the moments lower that metal by about 8 meV per Sr atom), fcc Ca, ω-Ti (lower in r²SCAN than its usual form) and O₂ molecules.", "Our list of phases has no other structure of this formula, so none was compared.", "The relaxed crystal is itself among the listed phases, one from the Materials Project.", "The gap in r²SCAN is typically 20 to 30% too narrow, by our tests."], "caution": "Some of these results are doubtful; see the notes after them.", "structure": {"cell": {"a": 7.8}, "sites": [["Sr", "1a", 0, 0, 0], ["Sr", "3c", 0, 0.5, 0.5], ["Sr", "3d", 0.5, 0, 0], ["Ca", "1b", 0.5, 0.5, 0.5], ["Ti", "8g", 0.2508, 0.2508, 0.2508], ["O", "12i", 0, 0.2508, 0.2508], ["O", "12j", 0.5, 0.2519, 0.2519]], "relaxed_in": "r²SCAN", "before_relaxation": {"source": "a calculated one from the Materials Project", "space_group": "Pm-3m", "cell": {"a": 7.875}, "sites": [["Sr", "1a", 0, 0, 0], ["Sr", "3c", 0, 0.5, 0.5], ["Sr", "3d", 0.5, 0, 0], ["Ca", "1b", 0.5, 0.5, 0.5], ["Ti", "8g", 0.2507, 0.2507, 0.2507], ["O", "12i", 0, 0.2503, 0.2503], ["O", "12j", 0.5, 0.2518, 0.2518]]}}, "values": {"formation_energy_eV_per_atom": -3.444, "energy_above_hull_meV_per_atom": 9, "cohesive_energy_eV_per_atom": 6.45, "band_gap_eV": 2.27, "density_g_per_cm3": 4.97, "volume_Å3_per_atom": 11.87, "magnetic_order": "none", "dimensions_of_bonding": 3, "is_polar": false, "nearest_neighbours_Å": {"Ti–O": 1.94, "Ca–O": 2.74, "Sr–O": 2.75}, "neighbours": {"Sr1, Sr2 and Sr3": "12 O at 2.75 to 2.78 Å [SrO₁₂ cuboctahedron]", "Ca": "12 O at 2.74 Å [CaO₁₂ cuboctahedron]", "Ti": "6 O (3 at 1.94 and 3 at 1.96 Å) [TiO₆ octahedron]", "O1": "2 Ti at 1.96 Å (180° apart) and 4 Sr (1 at 2.75, 2 at 2.76 and 1 at 2.77 Å)", "O2": "2 Ti at 1.94 Å (179° apart), 1 Ca at 2.74 Å and 3 Sr (2 at 2.76 and 1 at 2.78 Å)"}, "shortest_distances_of_other_pairs_Å": {"Ca–Ti": 3.37, "Sr–Ti": 3.37, "Ti–Ti": 3.89, "Sr–Sr": 3.9, "Sr–Ca": 3.9}, "lowest_mixture_of_other_formulas": [{"formula": "SrTiO3", "space_group": "I4/mcm", "share_of_atoms": 0.875, "formation_energy_eV_per_atom": -3.454, "structure_is_from": "the Materials Project"}, {"formula": "CaTiO3", "space_group": "Pnma", "share_of_atoms": 0.125, "formation_energy_eV_per_atom": -3.447, "structure_is_from": "the Materials Project"}], "energy_above_that_mixture_meV_per_atom": 9}, "notes_on_the_results": {"notes": ["Through its 12 O, Sr1 shares faces with 6 Sr and 8 Ti, and corners with 12 Sr. Through its 12 O, Sr2 shares faces with 4 Sr, 2 Ca and 8 Ti, and corners with 12 Sr. Through its 12 O, Sr3 shares faces with 6 Sr and 8 Ti, and corners with 8 Sr and 4 Ca. Through its 12 O, Ca shares faces with 6 Sr and 8 Ti, and corners with 12 Sr. Through its 6 O, Ti shares faces with 7 Sr and 1 Ca, and corners with 6 Ti (Ti–O–Ti 179 to 180°).", "No moments survive from a start with parallel spins.", "Whether the band gap is direct is left open, since the calculated cell is nearly 8 copies of a smaller one, whose bands it folds together."]}, "run_times": {"relaxation_and_ground_state": ["The learned potential PET-MAD, first guess at the structure, which DFT may not use (40 atoms): 12 s on 4 vCPUs (AMD EPYC).", "r²SCAN single point (40 atoms, 3×3×3 k-mesh, spin-polarised): 20 s on 4 vCPUs (AMD EPYC).", "r²SCAN single point (40 atoms, 5×5×5 k-mesh): 11 s on 16 vCPUs (AMD EPYC).", "r²SCAN relaxation (40 atoms, 3×3×3 k-mesh, 4 steps): 9 s on 16 vCPUs (AMD EPYC).", "r²SCAN single point with band energies (40 atoms, 3×3×3 k-mesh, bands at 18 k-points): 10 s on 16 vCPUs (AMD EPYC).", "r²SCAN single point with band energies (40 atoms, 3×3×3 k-mesh, bands at 2 k-points): 14 s on 4 vCPUs (AMD EPYC).", "Together these used 11 vCPU-minutes."]}}